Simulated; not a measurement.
{"formula": "C14H16CuN2O6", "space_group": "P2_1/c", "property": "effective masses", "method": {"name": "r²SCAN+rVV10 without spin–orbit coupling or phonons, as the bare bands' conductivity masses, averaged over each edge's carriers at 300 K", "program": "The DFT code and BoltzTraP2 26.3.1"}, "notes": ["A carrier's mass is the harmonic mean over directions.", "The distance to the next band is the least at one k-point, among the states within 0.1 eV of the edge.", "The moments are held in their order, which a real crystal may have lost at 300 K. Another order, even of nearly the same energy, can halve or double a heavy mass.", "Values are capped at 50 mₑ. A heavier mass is only rough, and the interpolation's noise can make it far too light.", "Coordinates of k are in the reciprocal axes of the conventional cell.", "The remaining notes are on the crystal's structure and ground state.", "r²SCAN binds monovalent Cu in oxides too weakly against divalent Cu and the metal, by about 0.1 eV for each Cu atom in our test against measurement. So it makes Cu₂O unstable against CuO and Cu, though the real one is stable.", "Without a U, the gap in r²SCAN+rVV10 of a compound with moments on an open d shell can be several times too narrow.", "r²SCAN+rVV10 can choose the wrong magnetic order, or give one to a crystal that really has none."], "caution": "Some of these results are doubtful; see the notes after them.", "values": {"electron_mass_mₑ": "over 50", "electron_masses_by_direction_mₑ": {"at 18° from the normal to the ab plane": "over 50", "along b": "over 50", "at 18° from a": "over 50"}, "electron_mass_within_layers_mₑ": "over 50", "electron_density_of_states_mass_mₑ": 19, "effective_density_of_conduction_states_at_300_K_per_cm3": 2.1e+21, "conduction_bottom_at": "zone-boundary point k = (0, 0, 0.5)", "distance_to_the_next_conduction_band_of_its_spin_eV": 1.02, "hole_mass_mₑ": "over 50", "hole_masses_by_direction_mₑ": {"at 6° from the normal to the bc plane": "over 50", "at 6° from c": "over 50", "along b": "over 50"}, "hole_mass_within_layers_mₑ": "over 50", "hole_density_of_states_mass_mₑ": 20, "effective_density_of_valence_states_at_300_K_per_cm3": 2.2e+21, "valence_top_at": "zone-boundary point k = (0.5, 0.5, −0.5)", "distance_to_the_next_valence_band_of_its_spin_eV": 0.18}, "structure": {"cell": {"a": 9, "b": 8.404, "c": 11.555, "beta": 126.73}, "sites": [["N", "4e", 0.2471, 0.0674, 0.0545], ["H", "4e", 0.0258, 0.1454, 0.2073], ["H", "4e", 0.1046, 0.5134, 0.8021], ["H", "4e", 0.1287, 0.1755, 0.8581], ["H", "4e", 0.158, 0.0288, 0.6367], ["H", "4e", 0.2901, 0.0431, 0.5697], ["H", "4e", 0.279, 0.7057, 0.3404], ["H", "4e", 0.3847, 0.5335, 0.7561], ["H", "4e", 0.4281, 0.2287, 0.4173], ["Cu", "2a", 0, 0, 0], ["C", "4e", 0.1463, 0.6787, 0.0266], ["C", "4e", 0.2535, 0.5356, 0.1242], ["C", "4e", 0.2584, 0.1508, 0.9616], ["C", "4e", 0.403, 0.0333, 0.1853], ["C", "4e", 0.4119, 0.6668, 0.3693], ["C", "4e", 0.4226, 0.5803, 0.2713], ["C", "4e", 0.4267, 0.2031, -0.0038], ["O", "4e", 0.1068, 0.6812, 0.9024], ["O", "4e", 0.1162, 0.0597, 0.2422], ["O", "4e", 0.1023, 0.7165, 0.5795]], "relaxed_in": "r²SCAN+rVV10", "starting_structure": "a measured one from the Crystallography Open Database"}, "ground_state": {"method": "r²SCAN+rVV10", "program": "dft", "energy_above_hull_meV_per_atom": 173, "magnetic_order": "antiferromagnetic", "kind_of_order_is_decided_in_this_method": false}, "notes_on_the_results": {"notes": ["Electrons, whose edge lies at the zone-boundary point k = (0, 0, 0.5): 250 mₑ at 18° from the normal to the ab plane, 1200 along b and 1800 at 18° from a, with a harmonic mean of 570. Within the layers the mass runs from 340 mₑ at 3° from the normal to the bc plane to 1200 along b, with a harmonic mean of 530. Their density-of-states mass, with all bands and valleys, is 19.0 mₑ. At the edge's own wavevector, the next band of its spin lies 1.04 eV higher. Among the states within 0.1 eV of the edge, that vertical distance falls to about 1.02 eV.", "The valence band comes within 0.02 eV of its top at the zone-boundary point k = (0, 0, 0.5) too.", "Holes, whose edge lies at the zone-boundary point k = (0.5, 0.5, −0.5): 780 mₑ at 6° from the normal to the bc plane, 1100 at 6° from c and 1200 along b, with a harmonic mean of 1000. Within the layers the mass runs from 790 mₑ at 3° from the normal to the bc plane to 1200 along b, with a harmonic mean of 950. Their band comes within 0.02 eV of that edge at the zone-boundary point k = (0, 0, 0.5), where the gap counts as direct. Their density-of-states mass, with all bands and valleys, is 19.7 mₑ. At the edge's own wavevector, the next band of its spin lies 0.22 eV lower. Among the states within 0.1 eV of the edge, that vertical distance falls to about 0.18 eV.", "HSE06 puts the valence top at Γ, so the holes' masses may differ from these.", "The gap of these bands, 1.73 eV, is well under HSE06's, 4.18, but HSE06 can overstate the gaps of such compounds, so either may be the nearer.", "The remaining notes are on the crystal's structure and ground state.", "The magnetic order is undecided, since the lowest states are too close to rank with confidence. The spins lie 7.1 Å or more apart and hardly couple, so they would be paramagnetic at all but the lowest temperatures."], "on_the_method": {"known_error": "We have no test on magnets or on bands as narrow as its electrons' and holes', whose masses depend strongly on the functional, and whose real carriers often hop as small polarons."}}, "run_times": {"this_property": ["r²SCAN+rVV10 single point with band energies, 4 runs (78 atoms, 60 k-points, spin-polarised): from 60 s (bands at 36 k-points) to 3.7 min (bands at 320 k-points) on 16 vCPUs (AMD EPYC), summing to 9.6 min.", "BoltzTraP2, band interpolation and Boltzmann transport (78 atoms, 6 bands, 42 irreducible k-points): 3 s on 4 vCPUs (AMD EPYC).", "Together these used 2.6 vCPU-hours."]}}